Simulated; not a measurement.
{"formula": "Dy5Mg24", "space_group": "I-43m", "property": "electric field gradients and quadrupole couplings", "method": {"name": "r²SCAN", "program": "our DFT code", "known_error": "In our tests on 74 crystals, 83 quadrupole couplings of various elements lay typically 10% from the measured ones, and within 25% four times in five, though small ones can be far off."}, "notes": ["The gradients are for atoms at rest. Vzz is the tensor's principal value of largest size. A coupling is the size of eQVzz/h, for the isotope's tabulated quadrupole moment Q (Stone, IAEA, INDC(NDS)-0833, 2021). A site's number counts its element's sites in the structure's order.", "In our tests on five metals of lanthanides with 4f in the core, each relaxed in both codes, our DFT code's and VASP's gradients at atoms other than the lanthanide and Pt differed by up to a quarter, and small ones and their asymmetries by more.", "Any hyperfine field from the 4f moments of Dy is left out.", "The remaining notes are on the crystal's structure and ground state.", "Dy is calculated as trivalent, with its 4f electrons held in the core, so their moment and levels are left out. Its PAW file is pslibrary's, regenerated with an added f projector that was set by agreement with VASP."], "caution": "Some of these results are doubtful; see the notes after them.", "structure": {"cell": {"a": 11.227}, "sites": [["Dy", "2a", 0, 0, 0], ["Dy", "8c", 0.187, 0.187, 0.187], ["Mg", "24g", 0.0901, 0.0901, 0.7188], ["Mg", "24g", 0.1435, 0.1435, 0.4677]], "relaxed_in": "r²SCAN", "starting_structure": "a calculated one from the Materials Project"}, "values": {"sites": {"Dy1": {"Vzz_1e21_V_per_m2": 0.0}, "Dy2": {"Vzz_1e21_V_per_m2": null}, "Mg1": {"Vzz_1e21_V_per_m2": -0.87, "asymmetry": 0.83, "Vzz_axis": "along ⟨111⟩", "isotope": "25Mg", "quadrupole_coupling_size_MHz": 4.2, "highest_NQR_line_MHz": 1.14}, "Mg2": {"Vzz_1e21_V_per_m2": -0.55, "asymmetry": 0.48, "Vzz_axis": "at 31° to its shortest bond (to Mg)", "isotope": "25Mg", "quadrupole_coupling_size_MHz": 2.62, "highest_NQR_line_MHz": 0.756}}}, "ground_state": {"method": "r²SCAN", "program": "our DFT code", "energy_above_hull_meV_per_atom": 8, "magnetic_order_without_4f_moments": "none"}, "notes_on_the_results": {"notes": ["In 10²¹ V/m², Vzz comes out as +0.66 (asymmetry 0.00) at Dy2. That isn't given as a value, since the 4f electrons are frozen as a round shell, which leaves out their own gradient.", "Where the asymmetry is near 1, Vzz's sign and axis say little."]}, "run_times": {"this_property": ["Our DFT code, r²SCAN single point with electric field gradients, 2 runs (29 atoms): 12 s (5×5×5 k-mesh) and 24 s (6×6×6 k-mesh) on 16 vCPUs (AMD EPYC)."]}}